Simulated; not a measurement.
{"formula": "Ni3IrSb8", "space_group": "P2/m", "property": "optical response and colour of a metal", "method": {"name": "r²SCAN", "program": "dft", "known_error": "In our tests on 21 metals, its reflectance near 633 nm missed the measured one by 4 percentage points in the median, but by 19 to 28 in copper, TiN and AuAl₂, and in an earlier test by 38 in VN."}, "notes": ["The spectrum is that of independent particles, without local fields or spin–orbit coupling. The free electrons' damping isn't calculated, but taken as 0.1 eV. The transitions between bands are smeared by 0.1 eV, and their lifetimes, which would smooth peaks and dips, are left out.", "A reflectance is a flat surface's at normal incidence, and the colour is that of its mirror reflection in daylight. They and ε are means over polarisations. The film is free-standing and has that mean ε, and the sunlight is AM1.5G. The sphere is far smaller than the wavelength, and a value for a range is a mean over photon energy.", "The lowest plasmon is taken as the first energy at which ε₁ rises through zero with an ε₂ under 2, or under 5 if that zero is sharp. The strongest peak of energy loss can lie far higher. Over 8 eV ε₁ often grazes zero, so the plasmon can be many eV wide, and another zero could have counted. Its energy hasn't been tested against measurement."], "structure": {"cell": {"a": 5.267, "b": 3.866, "c": 12.719, "beta": 90.06}, "sites": [["Ni", "1a", 0, 0, 0], ["Ni", "2n", 0.4993, 0.5, 0.2465], ["Ir", "1c", 0, 0, 0.5], ["Sb", "2m", 0.2177, 0, 0.8211], ["Sb", "2m", 0.22, 0, 0.3148], ["Sb", "2n", 0.2821, 0.5, 0.0682], ["Sb", "2n", 0.2931, 0.5, 0.5724]], "relaxed_in": "r²SCAN", "starting_structure": "a calculated one, made by putting other elements into a structure from the Materials Project or the Crystallography Open Database and relaxing it with the learned potential PET-OMat"}, "values": {"unscreened_plasma_energy_of_free_electrons_eV": 3.66, "least_unscreened_plasma_energy_over_polarisations_eV": 2.83, "polarisation_of_plasmon_and_onset": "in the direction in which the crystal conducts best", "lowest_plasmon_eV": 17.42, "interband_onset_eV": null, "reflectance_percent": {"450 nm": 59, "550 nm": 58, "633 nm": 56, "650 nm": 56}, "permittivity_at_633_nm": {"ε1": 9.0, "ε2": 29}, "interband_ε2": {"0.5 eV": 34, "0.75 eV": 28, "1 eV": 28, "1.25 eV": 25, "1.5 eV": 25, "2 eV": 29, "3 eV": 21, "5 eV": 8.4}, "colour_CIELAB": {"L*": 80, "a*": -1, "b*": -1, "C*": 2}, "sunlight_absorbed_by_an_opaque_piece_percent": 43, "daylight_through_a_10_nm_film_percent": 14, "width_of_hyperbolic_range_eV": 0.0, "absorption_of_a_small_sphere_in_water_um2_per_um3": {"400 to 700 nm": 9.7, "700 to 1350 nm": 4.1}, "mean_interband_ε2_from_800_to_2500_nm": 27}, "ground_state": {"method": "r²SCAN", "program": "dft", "energy_above_hull_meV_per_atom": 29, "magnetic_order": "none"}, "notes_on_the_results": {"notes": ["The free electrons' plasma energy is 3.66 eV (4.5 along b, 3.5 at 10° from a and 2.8 nearly perpendicular to the ab plane). The plasmon is given for light polarised in the direction in which the crystal conducts best. That polarisation's ε₁ first rises through zero at 1.00 eV, but with an ε₂ of 27 that is too damped to count as a plasmon. The lowest zero that is sharp, or has little loss, is the plasmon at 17.42 eV.", "Up to 8 eV, the mean ε₂ of the transitions between bands has a local peak of 30 at 2.1 eV. For light polarised in the direction in which the crystal conducts best, the ε₂ of the transitions between bands is already over 1 at 0.3 eV, the lowest energy that is looked at, so no onset is given. A clear window, in which it stays under 1 just above the plasmon, is looked for only where the plasmon lies under 5 eV.", "The absorption of a small sphere of it in water has no strong, clear peak between 0.5 and 5 eV, but rises to 64 μm² per μm³ by 5 eV. The sphere's plasmon needs ε₁ near −3.5 and a small ε₂.", "From 0.55 eV to 1.00 eV, ε₁ is negative for one polarisation and positive for another, and that is the widest of several such stretches. But to count as hyperbolic it has to be larger in size than ε₂ in both, and no such range is 0.05 eV wide. Within that stretch it comes nearest at 0.64 eV, where ε is −18 + 38i along b and 12 + 23i at 13° from c."]}, "run_times": {"this_property": ["r²SCAN single point with independent-particle optics (12 atoms, 224 k-points, 56-point k-mesh for the optics, 192 bands, k·p interpolation between the k-points): 65 s on 16 vCPUs (AMD EPYC)."]}}